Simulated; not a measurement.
{"formula": "HfV2O7", "space_group": "Pa-3", "property": "surface energy and band edges", "of": {"face": "(1 0 0)", "termination": "O, with V at 1.61 Å beneath it as cut"}, "method": {"name": "r²SCAN on a slab, with HSE06 for the band edges that are marked so", "program": "dft", "known_error": "In our tests on ten faces, ionisation energies were on average 0.4 eV off in HSE06 and 0.8 in r²SCAN, and up to 1.1 and 1.7 too low (MgO), and seven faces' affinities 0.3 and 0.4 eV off on average, and up to 0.9 and 1.2; the surface energy is untested."}, "notes": ["The band edges are the crystal's own, and leave out the face's states in the gap.", "The cut isn't flat, but goes round some atoms.", "The cut breaks 5.1 Hf–O (2.06 Å) bonds per nm², for the two new faces together.", "The slab is bare and stoichiometric. A learned potential (PET-OMat) chose its cut and starting positions, from which r²SCAN relaxed it, with its middle held. A reconstruction may have been missed.", "The values leave out spin–orbit coupling.", "The remaining notes are on the crystal's structure and ground state.", "In our tests on thirteen oxides of pentavalent V, the gap in r²SCAN was from 13% narrower than the measured one to 30% wider, and more often wider."], "values": {"surface_energy_J_per_m2": 0.57, "ionisation_energy_eV": 9.28, "electron_affinity_eV": 6.23, "ionisation_energy_hse06_eV": 10.05, "electron_affinity_hse06_eV": 5.91, "gap_at_face_eV": 2.53, "filled_surface_states_above_valence_top_eV": 0.52, "tensile_surface_stress_averaged_over_directions_N_per_m": 0.4, "outer_atoms_move_out_from_slab_middle_A": {"O": -0.14}}, "structure": {"cell": {"a": 8.874}, "sites": [["Hf", "4a", 0, 0, 0], ["V", "8c", 0.3854, 0.3854, 0.3854], ["O", "4b", 0.5, 0.5, 0.5], ["O", "24d", 0.0634, 0.7039, 0.4078]], "relaxed_in": "r²SCAN", "starting_structure": "a calculated one from the Materials Project", "slab": {"atoms": 120, "thickness_A": 26.6, "surface_cell": {"a": 8.87, "b": 8.87, "gamma": 90.0}}}, "ground_state": {"method": "r²SCAN", "program": "dft", "energy_above_hull_meV_per_atom": 0, "magnetic_order": "none"}, "run_times": {"this_property": ["The learned potential PET-OMat, first guess at the structure, which DFT may not use (40 atoms): 18 s on 4 vCPUs (AMD EPYC).", "The learned potential PET-OMat, screening and relaxations of candidate slabs, 4 runs: from 4.5 min (at most 128 atoms, 1 face) to 14 min (at most 200 atoms, 2 faces) on 16 vCPUs (AMD EPYC), summing to 37 min.", "r²SCAN relaxation in a fixed cell, 6 runs (cell with vacuum): from 66 s (80 atoms, 4 k-points, 8 steps) to 23 min (200 atoms, 6 k-points, 17 steps) on 16 vCPUs (AMD EPYC), summing to 34 min.", "r²SCAN single point, 8 runs: from 25 s (40 atoms, 72 k-points) to 7.0 min (200 atoms, 8 k-points, cell with vacuum) on 16 vCPUs, summing to 18 min.", "r²SCAN single point, 2 runs (40 atoms): 21 s (3×3×3 k-mesh) and 38 s (24 k-points) on 4 vCPUs (AMD EPYC).", "r²SCAN single point with band energies, 3 runs (cell with vacuum): from 3.7 min (120 atoms, 6 k-points, bands at 14 k-points) to 10 min (200 atoms, 8 k-points, bands at 10 k-points) on 16 vCPUs (AMD EPYC), summing to 18 min.", "r²SCAN single point with band energies (40 atoms, 3×3×3 k-mesh, bands at 1 k-point): 18 s on 4 vCPUs (AMD EPYC).", "HSE06 single point with band energies (40 atoms, 3×3×3 k-mesh, bands at 1 k-point): 57 s on 32 vCPUs (AMD EPYC).", "HSE06 single point (80 atoms, 4 k-points, cell with vacuum): 29 min on 32 vCPUs (AMD EPYC).", "Together these used 45 vCPU-hours.", "These runs were for 3 cuts of its faces together."]}}